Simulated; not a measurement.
{"formula": "Ti2ZnAl", "space_group": "P4/mmm", "property": "magnetic moments under pressure", "method": {"name": "r²SCAN, from cells of slightly less and more volume with the shape and atoms relaxed, at 0 K", "program": "dft", "known_error": "In our tests of r²SCAN on three strongly magnetic metals, the net moment's fall with pressure was within 12% of the measured one in two of them, but three times too small in YFe₂, and in 29 crystals whose d ln m/d ln V was 1 or more, another meta-GGA found no magnetic order in half, and typically differed by a factor of two in the rest."}, "notes": ["The remaining notes are on the crystal's structure and ground state.", "A non-collinear magnetic order, of which none was calculated, may be lower.", "r²SCAN can give a metal moments that are too large, or that the real one lacks, and can choose the wrong order."], "caution": "The crystal's structure or ground state is in some doubt; see the notes after the results.", "structure": {"cell": {"a": 2.804, "c": 8.048}, "sites": [["Ti", "2g", 0, 0, 0.2429], ["Zn", "1c", 0.5, 0.5, 0], ["Al", "1d", 0.5, 0.5, 0.5]], "relaxed_in": "r²SCAN", "starting_structure": "a calculated one from the Open Quantum Materials Database"}, "values": {"log_moment_slope_with_log_volume": 0.72, "hydrostatic_bulk_modulus_GPa": 115}, "ground_state": {"method": "r²SCAN", "program": "dft", "energy_above_hull_meV_per_atom": 1, "magnetic_order": "ferromagnetic", "kind_of_order_is_decided_in_this_method": false}, "notes_on_the_results": {"notes": ["With 2% less and more volume (steps of 0.02 in ln V), and the shape and atoms relaxed, in the same magnetic order, the pressure changes by +2.40 and −2.21 GPa, which is a bulk modulus of 115 GPa. Each 1% of volume changes a by 0.34% and c by 0.33%.", "The integral of the spin density's size, which is 0.51 μB per atom, changes by −1.45% when squeezed and by +1.42% when stretched, so d ln m/d ln V is 0.72. The net moment changes by −0.023 and +0.023 μB per formula unit.", "The remaining notes are on the crystal's structure and ground state.", "The magnetic order is undecided, since the lowest states are too close to rank with confidence."]}, "run_times": {"this_property": ["r²SCAN relaxation in a fixed cell, 7 runs (4 atoms, 3,380 k-points, spin-polarised): from 12 s (1 step) to 17 s (3 steps) on 16 vCPUs (AMD EPYC), summing to 1.8 min."]}}